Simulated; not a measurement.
{"formula": "Y2PdCu4Ga3", "space_group": "P-4m2", "property": "Bader charges", "method": {"name": "r²SCAN, with Bader's analysis of the density", "program": "our DFT code", "known_error": "In our tests on over 100 crystals, our DFT code's and VASP's mean charges of an element differed by 0.01 e in the median, and by about 0.3 e at most, in perchlorates, where our DFT code's match a calculation with all the electrons."}, "notes": ["Sites are numbered by element in the order of the structure's list, and are given only where an element's atoms differ by 0.05 e or more.", "A Bader charge is not an oxidation state: in a salt it's usually smaller, and in an alloy it also counts how the atoms share the space.", "Our own script averages the atoms' charges, and gives any maximum of the density on a bond between two like atoms of a non-metal or metalloid to those atoms.", "Electrons between the atoms, as in an electride, count as an atom's unless the density has a maximum there."], "values": {"mean_charges_e": {"Y": 1.76, "Pd": -0.77, "Cu": -0.5, "Ga": -0.25}, "charges_of_unlike_sites_e": {"Cu1": -0.43, "Cu2": -0.44, "Cu3": -0.56, "Ga1": 0.01, "Ga2": -0.39}, "mean_basin_volumes_Å3": {"Y": 15.8, "Pd": 20.4, "Cu": 16.0, "Ga": 17.4}}, "structure": {"cell": {"a": 4.023, "c": 10.411}, "sites": [["Y", "2g", 0, 0.5, 0.2536], ["Pd", "1a", 0, 0, 0], ["Cu", "1c", 0.5, 0.5, 0.5], ["Cu", "1d", 0, 0, 0.5], ["Cu", "2g", 0, 0.5, 0.8561], ["Ga", "1b", 0.5, 0.5, 0], ["Ga", "2g", 0, 0.5, 0.6285]], "relaxed_in": "r²SCAN", "starting_structure": "a calculated one from the Alexandria database"}, "ground_state": {"method": "r²SCAN", "program": "our DFT code", "energy_above_hull_meV_per_atom": 76, "magnetic_order": "none"}, "run_times": {"this_property": ["Our DFT code, r²SCAN single point with Bader charges (10 atoms, 576 k-points): 85 s on 4 vCPUs (Intel Xeon)."]}}